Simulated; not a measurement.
{"formula": "Na2FeAlO4", "space_group": "P2/m", "property": "effective masses", "method": {"name": "r²SCAN+U without spin–orbit coupling or phonons, as the bare bands' conductivity masses, averaged over each edge's carriers at 300 K", "program": "The DFT code and BoltzTraP2 26.3.1", "known_error": "We have no test on magnets, whose masses depend strongly on the functional and the U."}, "notes": ["A carrier's mass is the harmonic mean over directions.", "The distance to the next band is the least at one k-point, among the states within 0.1 eV of the edge.", "The moments are held in their order, which a real crystal may have lost at 300 K. Another order, even of nearly the same energy, can halve or double a heavy mass.", "Values are capped at 50 mₑ. A heavier mass is only rough, and the interpolation's noise can make it far too light.", "These masses can depend strongly on the U, and with the same U two codes differed by a quarter in one of our tests. Real carriers in such a crystal may hop as small polarons, which are left out.", "The remaining notes are on the crystal's structure and ground state.", "In our tests on oxides, the gap in r²SCAN with a U missed measured ones by 0.5 eV on average, and was about as often too wide as too narrow.", "r²SCAN+U can choose the wrong magnetic order, or give one to a crystal that really has none."], "structure": {"cell": {"a": 5.129, "b": 2.944, "c": 5.575, "beta": 107.74}, "sites": [["Na", "1a", 0, 0, 0], ["Na", "1e", 0.5, 0.5, 0], ["Al", "1f", 0, 0.5, 0.5], ["Fe", "1g", 0.5, 0, 0.5], ["O", "2m", 0.2191, 0, 0.6934], ["O", "2n", 0.2532, 0.5, 0.3023]], "relaxed_in": "r²SCAN+U (U = 2.5 eV on Fe)", "starting_structure": "a guess, made by putting other elements into a known structure and scaling its cell"}, "values": {"electron_mass_mₑ": 2.4, "electron_masses_by_direction_mₑ": {"along b": 0.8, "along c": "over 50", "normal to the bc plane": "over 50"}, "electron_density_of_states_mass_mₑ": 6.8, "effective_density_of_conduction_states_at_300_K_per_cm3": 4.4e+20, "distance_to_the_next_conduction_band_of_its_spin_eV": 0.58, "hole_mass_mₑ": 2.1, "hole_masses_by_direction_mₑ": {"along b": 0.71, "along a": "over 50", "normal to the ab plane": "over 50"}, "hole_density_of_states_mass_mₑ": 6.9, "effective_density_of_valence_states_at_300_K_per_cm3": 4.5e+20, "distance_to_the_next_valence_band_of_its_spin_eV": 0.2}, "ground_state": {"method": "r²SCAN+U", "program": "dft", "energy_above_hull_meV_per_atom": 29, "magnetic_order": "antiferromagnetic"}, "notes_on_the_results": {"notes": ["Electrons: 0.80 mₑ along b, 92 along c and 920 normal to the bc plane, with a harmonic mean of 2.38. Their density-of-states mass, with all bands and valleys, is 6.78 mₑ. At the edge's own wavevector, the next band of its spin lies 0.69 eV higher. Among the states within 0.1 eV of the edge, that vertical distance falls to about 0.58 eV.", "Holes: 0.71 mₑ along b, 110 along a and 920 normal to the ab plane, with a harmonic mean of 2.12. Their density-of-states mass, with all bands and valleys, is 6.90 mₑ. At the edge's own wavevector, the next band of its spin lies 0.31 eV lower. Among the states within 0.1 eV of the edge, that vertical distance falls to about 0.20 eV.", "The magnetic cell is twice as large as the crystal's primitive cell. That folds the bands, so the next band can be the same one, brought from another wavevector."]}, "run_times": {"this_property": ["r²SCAN+U single point with band energies, 5 runs (16 atoms, 240 k-points, spin-polarised): from 20 s (bands at 279 k-points) to 50 s (bands at 320 k-points) on 16 vCPUs (Intel Xeon), summing to 3.1 min.", "BoltzTraP2, band interpolation and Boltzmann transport (16 atoms, 8 bands, 605 irreducible k-points): 11 s on 4 vCPUs (Intel Xeon).", "Together these used 50 vCPU-minutes."]}}